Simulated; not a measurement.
{"formula": "HfAuSi", "space_group": "C2/m", "property": "plasma frequency and Fermi velocity", "method": {"name": "r²SCAN", "program": "The DFT code and BoltzTraP2 26.3.1", "known_error": "In our tests on 28 metals, its plasma frequencies missed the measured ones by 13% in the median and were mostly too high, most of all in the magnets Fe and FeSn, at 1.7 and 2.6 times the measured."}, "notes": ["BoltzTraP2 interpolated the bands from 1414 irreducible k-points. The sums over the Fermi surface are at 300 K, without spin–orbit coupling. The plasma frequency is Drude's, unscreened. All electrons are taken to have one mean free path λ, which isn't calculated. Correlations that make electrons heavier are left out."], "structure": {"cell": {"a": 9.755, "b": 3.93, "c": 6.616, "beta": 126.49}, "sites": [["Hf", "4i", 0.0732, 0, 0.3313], ["Au", "4i", 0.3317, 0, 0.9165], ["Si", "4i", 0.3555, 0, 0.3267]], "relaxed_in": "r²SCAN", "starting_structure": "a calculated one from the Open Quantum Materials Database"}, "values": {"plasma_frequency_eV": 3.59, "rms_fermi_velocity_1e5_m_per_s": 4.93, "resistivity_times_mean_free_path_1e-16_ohm_m2": 20.4, "lowest_plasma_frequency_eV": 3.07, "highest_plasma_frequency_eV": 4.19, "resistivity_times_mean_free_path_along_best_axis_1e-16_ohm_m2": 15.3, "resistivity_times_mean_free_path_along_worst_axis_1e-16_ohm_m2": 26.5}, "ground_state": {"method": "r²SCAN", "program": "dft", "energy_above_hull_meV_per_atom": 12, "magnetic_order": "none"}, "notes_on_the_results": {"notes": ["The plasma frequency is 4.19 eV at 12° from the normal to the bc plane, 3.42 at 12° from c and 3.07 along b, with a root mean square of 3.59. On their own k-mesh, these sums have 0.34 states per eV and atom at the Fermi level.", "The resistivity times λ is 15.3 × 10⁻¹⁶ Ω m² at 3° from the normal to the bc plane, 22.8 at 3° from c and 26.5 along b, with a harmonic mean of 20.4."]}, "run_times": {"this_property": ["r²SCAN single point with band energies (6 atoms, 400 k-points, bands at 186 k-points): 21 s on 4 vCPUs (AMD EPYC).", "r²SCAN single point with band energies, 4 runs (6 atoms, 400 k-points): from 10 s (bands at 580 k-points) to 21 s (bands at 1,414 k-points) on 16 vCPUs (AMD EPYC), summing to 54 s.", "BoltzTraP2, band interpolation and Boltzmann transport, 3 runs (6 atoms, 3 bands): from 5 s (186 irreducible k-points) to 10 s (1,414 irreducible k-points) on 4 vCPUs (AMD EPYC), summing to 21 s.", "Together these used 17 vCPU-minutes."]}}